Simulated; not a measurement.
{"formula": "CsCdP3O9", "space_group": "Pnma", "property": "point defect", "of": {"defect": "Cd on Cs's site"}, "method": {"name": "HSE06 supercell at one k-point, with the atoms held where r²SCAN left them after a search in PBEsol, and corrected for its size", "program": "VASP 6.6.1, with our DFT code for the band gap and the permittivities, and pydefect 0.10.1 for the correction"}, "notes": ["Charges from +1 to −1 were calculated, in a supercell of 112 atoms whose images lie 12.2 Å apart. There, at one mean-value k-point, away from Γ, VASP relaxed twelve defect structures with PBEsol, and then, with r²SCAN, the best at each charge that the defect held. A relaxation stops, often at its first step in the second functional, once it is predicted to gain under 4 meV more in the first or 8 meV in the second, and that gain is counted. One that runs out of steps may have up to 50 meV left. The size correction (after Kumagai and Oba) uses a static permittivity of 5.2 to 6.8 by axis.", "Only the nearest neighbours are listed, so longer bonds may be left out.", "The remaining notes are on the crystal's structure and ground state.", "The gap in r²SCAN is typically 20 to 30% too narrow, by our tests."], "caution": "Some of these results are doubtful; see the notes after them.", "structure": {"cell": {"a": 9.622, "b": 7.533, "c": 12.69}, "sites": [["Cs", "4c", 0.1141, 0.25, 0.0838], ["Cd", "4c", 0.4857, 0.25, 0.7212], ["P", "4c", 0.2042, 0.25, 0.5412], ["P", "8d", 0.2479, 0.0517, 0.3506], ["O", "4c", 0.0966, 0.25, 0.6237], ["O", "4c", 0.293, 0.25, 0.3159], ["O", "4c", 0.3553, 0.25, 0.5681], ["O", "8d", 0.121, 0.049, 0.8679], ["O", "8d", 0.1431, 0.5143, 0.2744], ["O", "8d", 0.1735, 0.0852, 0.4624]], "relaxed_in": "r²SCAN", "starting_structure": "a measured one from the Crystallography Open Database"}, "values": {"host_band_gap_eV": 6.42, "stable_charges": [1, 0, -1], "transition_levels": [{"charges": "+1/0", "above_valence_band_eV": 3.82, "below_conduction_band_eV": 2.6}, {"charges": "0/-1", "above_valence_band_eV": 4.3, "below_conduction_band_eV": 2.12}]}, "ground_state": {"method": "r²SCAN", "program": "our DFT code", "energy_above_hull_meV_per_atom": 0, "magnetic_order": "none"}, "notes_on_the_results": {"notes": ["VASP then ran HSE06 on three of the defect's structures and on the perfect cell, with the atoms held. Those are the states that were stable in r²SCAN or might become so, and the hybrid hasn't tested any other charge. The valence-band top is the perfect cell's highest level, moved by r²SCAN's step from its k-point to the true top, and the gap of 6.4 eV is HSE06's by our DFT code.", "As the Fermi level rises through the gap, the defect's charge goes from +1 to 0, then −1. (+1/0) lies 3.82 eV above the valence-band top and 2.60 eV below the conduction-band bottom. (0/−1) lies 4.30 eV above the valence-band top and 2.12 eV below the conduction-band bottom.", "Counting from the valence-band top, the study from r²SCAN's energies, in the same gap, has (+1/0) at 3.76 eV; (0/−1) at 4.35 eV.", "At a charge of +1, it has 6 O at 2.28 to 3.51 Å, where Cs had 13 O at 3.13 to 3.78 Å (of which 7 O are now 3.82 to 4.51 Å away), and lies 1.1 Å off the site, and 4 O atoms have moved 0.7 to 0.8 Å off their sites. At a charge of 0, with one unpaired electron and 77% of the atoms' spin on one Cd, it has 10 O at 2.44 to 3.93 Å, where Cs had 13 O at 3.13 to 3.78 Å (of which 3 O are now 3.64 to 4.13 Å away), and lies 0.7 Å off the site. At a charge of −1, it has 13 O at 3.20 to 3.91 Å and 4 P at 3.88 Å, where Cs had 13 O at 3.13 to 3.78 Å and 4 P at 3.92 to 3.96 Å, and lies 0.3 Å off the site.", "HSE06 often makes so wide a gap too narrow, by a few tenths of an eV or, in the widest, by over 2 eV, so levels may lie further from one edge or both than is given, and one just inside the true gap may be missed."], "on_the_method": {"known_error": "This sort of defect wasn't checked systematically, but donors' levels deeper than 0.1 eV were 0.3 eV from measured ones on average, and anion vacancies' 0.5 eV."}}, "run_times": {"this_property": ["Our DFT code, r²SCAN single point (56 atoms, 12 k-points): 29 s on 4 vCPUs (AMD EPYC).", "Our DFT code, HSE06 single point with band energies (56 atoms, 8 k-points, bands at 1 k-point): 3.2 min on 32 vCPUs (AMD EPYC).", "Our DFT code, r²SCAN single point with band energies (56 atoms, 24 k-points, bands at 4 k-points): 18 s on 16 vCPUs (AMD EPYC).", "Our DFT code, r²SCAN DFPT Γ-point phonons, permittivity and Born charges with their ground state (56 atoms, 12 k-points, further k-points of its own for the field's response): 4.2 min on 16 vCPUs (AMD EPYC).", "pydefect, finite-size charge corrections, 13 runs: 2 to 4 s each on 4 vCPUs, summing to 38 s.", "Its runs, timed or not, include those on the perfect crystal, and the semilocal search for the defect's structures."]}}